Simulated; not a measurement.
{"formula": "BaNiAs", "space_group": "P2_13", "property": "relaxed structure and formation energy", "method": {"name": "r²SCAN", "program": "dft", "known_error": "On compounds other than oxides and halides in our tests, it missed measured formation enthalpies by 0.06 eV per atom and volumes by 1.6% on average. Its competing phases and elements may have used any of our builds. Put on one zero, their energies agreed within 0.13 meV per atom in nine of ten, but about one magnetic run in fifty ended in another state."}, "notes": ["A learned potential took the relaxation's first steps, and DFT finished it. No distortion of lower symmetry was looked for, except any that an order of spins or orbitals brings, so the crystal may be unstable against one.", "The hull is built from a list of measured and predicted phases of these elements, in the same method. Most of those were relaxed by a learned potential and then loosely by DFT, which in a few left the potential's cell as it was.", "In our tests the cohesive energies of 22 transition metals missed by 0.4 eV per atom on average, and a compound carries its elements' errors in proportion.", "The states at the Fermi level are averaged over about 0.1 eV.", "The formation energy is relative to bcc Ba, ferromagnetic fcc Ni and black As (not its usual form)."], "values": {"formation_energy_eV_per_atom": -0.846, "energy_above_hull_meV_per_atom": 45, "cohesive_energy_eV_per_atom": 4.03, "band_gap_eV": 0.0, "states_at_fermi_level_per_eV_per_atom": 0.45, "unenhanced_sommerfeld_coefficient_mJ_per_K2_per_mol_of_atoms": 1.06, "density_g_per_cm3": 6.45, "volume_Å3_per_atom": 23.25, "magnetic_order": "none", "dimensions_of_bonding": 3, "is_polar": false, "nearest_neighbours_Å": {"Ni–As": 2.34, "Ba–Ni": 3.07}, "neighbours": {"Ba": "4 Ni (1 at 3.07 and 3 at 3.44 Å) and 4 As (1 at 3.25 and 3 at 3.36 Å) [3 more As at 3.75 Å]", "Ni": "3 As at 2.34 Å and 4 Ba (1 at 3.07 and 3 at 3.44 Å) [NiAs₃ trigonal plane]", "As": "3 Ni at 2.34 Å and 4 Ba (1 at 3.25 and 3 at 3.36 Å)"}, "lowest_mixture_of_other_formulas": [{"formula": "Ba5As4", "space_group": "Cmce", "share_of_atoms": 0.571, "formation_energy_eV_per_atom": -1.357, "structure_is_by_analogy": true}, {"formula": "BaNi9As5", "space_group": "P6_3/mmc", "share_of_atoms": 0.238, "formation_energy_eV_per_atom": -0.484, "structure_is_from": "the Materials Project"}, {"formula": "Ni", "share_of_atoms": 0.191}], "energy_above_that_mixture_meV_per_atom": 45}, "structure": {"cell": {"a": 6.534}, "sites": [["Ba", "4a", 0.1272, 0.1272, 0.1272], ["Ni", "4a", 0.3988, 0.3988, 0.3988], ["As", "4a", 0.8404, 0.8404, 0.8404]], "relaxed_in": "r²SCAN", "before_relaxation": {"source": "a calculated one from the Alexandria database", "space_group": "P2_13", "cell": {"a": 6.597}, "sites": [["Ba", "4a", 0.1241, 0.1241, 0.1241], ["Ni", "4a", 0.4001, 0.4001, 0.4001], ["As", "4a", 0.8393, 0.8393, 0.8393]]}}, "notes_on_the_results": {"notes": ["Through its 4 As, Ba shares edges with 3 Ni, and corners with 12 Ba (Ba–As–Ba 73 to 137°) and 6 Ni. Through its 3 As, Ni shares edges with 3 Ba, and corners with 6 Ba and 6 Ni (Ni–As–Ni 118°).", "Another structure of this formula, one built by analogy with a form of BaPdAs, in space group P-6m2, lies 31 meV per atom above the crystal.", "The relaxed crystal is itself among the listed phases, one built by analogy with a form of BaPtAs.", "No lower state came from starting with parallel or opposed spins."]}, "run_times": {"relaxation_and_ground_state": ["The learned potential PET-OMat, first guess at the structure, which DFT may not use (12 atoms): 8 s on 4 vCPUs (Intel Xeon).", "r²SCAN single point, 6 runs (12 atoms): from 12 s (128 k-points, light settings) to 31 s (432 k-points) on 4 vCPUs (AMD EPYC), summing to 2.0 min.", "r²SCAN single point, 5 runs (spin-polarised, light settings): from 16 s (12 atoms, 128 k-points) to 29 s (24 atoms, 64 k-points) on 16 vCPUs, summing to 1.9 min.", "r²SCAN relaxation (12 atoms, 128 k-points, 4 steps): 23 s on 4 vCPUs (AMD EPYC).", "r²SCAN single point with band energies (12 atoms, 250 k-points, bands at 58 k-points): 12 s on 16 vCPUs (AMD EPYC).", "Together these used 44 vCPU-minutes."]}}